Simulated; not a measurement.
{"formula": "Ag8CuF6", "space_group": "P-1", "property": "magnetic ground state among collinear orders", "method": {"name": "r²SCAN", "program": "dft", "known_error": "On oxides and halides that come out as metals without a U in our tests, it told rightly whether a magnet has a net moment or is an antiferromagnet in 25 of 44, and gave moments to 32 of 38 that have no magnetic order. Its competing phases and elements may have used any of our builds. Put on one zero, their energies agreed within 0.13 meV per atom in nine of ten, but about one magnetic run in fifty ended in another state."}, "notes": ["The moments are spins alone, and a site's is that within a sphere whose radius is about 0.4 of its atom's shortest bond.", "A label such as F3 counts that element's sites, in the structure's order.", "Without a U, r²SCAN can turn an insulating oxide or halide with moments into a metal.", "r²SCAN can give a metal moments that are too large, or that the real one lacks, and can choose the wrong order."], "caution": "Some of these results are doubtful; see the notes after them.", "values": {"magnetic_order": "ferromagnetic", "kind_of_order_is_decided_in_this_method": false, "net_moment_μB_per_formula_unit": 0.93, "magnetisation_T": 0.05, "site_moments_μB": {"Cu": 0.74, "F3": 0.06, "F1": 0.06}, "spin_polarisation_at_fermi_level_percent": -9, "list_of_orders_from_another_structure_or_filling": [{"order": "spins opposed in all of the Cu–Cu pairs at 5.44 Å, half at 5.47 Å and none at 8.88 Å", "energy_meV_per_magnetic_atom": -0.6}, {"order": "parallel spins", "energy_meV_per_magnetic_atom": 0}, {"order": "spins opposed in none of the Cu–Cu pairs at 5.44 Å, all at 5.47 Å and none at 8.88 Å", "energy_meV_per_magnetic_atom": 0.0}]}, "structure": {"cell": {"a": 5.436, "b": 5.462, "c": 8.878, "alpha": 91.17, "beta": 106.09, "gamma": 119.75}, "sites": [["Ag", "2i", 0.0975, 0.8896, 0.6271], ["Ag", "2i", 0.2686, 0.7846, 0.3743], ["Ag", "2i", 0.3887, 0.6873, 0.0844], ["Ag", "2i", 0.4051, 0.5236, 0.6258], ["Cu", "1a", 0, 0, 0], ["F", "2i", 0.0205, 0.7364, 0.8657], ["F", "2i", 0.1537, 0.3063, 0.8378], ["F", "2i", 0.3963, 0.1271, 0.1402]], "relaxed_in": "r²SCAN", "starting_structure": "a calculated one from the Alexandria database"}, "ground_state": {"method": "r²SCAN", "program": "dft", "energy_above_hull_meV_per_atom": 82}, "notes_on_the_results": {"notes": ["By their coarse meshes of k-points, the list's energies can be several meV off.", "The runs in the list of orders had another structure, spin state or filling of the orbitals than the ground state, so their energies don't measure the coupling of its spins.", "The polarisation is averaged over about 0.1 eV, and is negative since it favours the minority spin.", "The crystal's relaxation began in space group R-3 with 15 atoms in the primitive cell, and didn't keep that symmetry.", "The magnetic order is undecided, since the lowest states are too close to rank with confidence. One of them has opposed spins and no net moment, and the values are for another.", "No state is clearly lower than this one, of those found from 28 collinear starts. The list's distances and energies, per Cu, are from rougher runs with fewer k-points, on one structure close to the final one. With the two compared states relaxed and with the full k-points, the best other state (spins opposed in all of the pairs at 5.44 Å, half at 5.47 Å and all at 8.88 Å) lies 0.5 meV per Cu lower. That is so slight that parallel spins are shown by convention.", "The starting structure's symmetry leaves electrons in a partly filled degenerate level, so strains that split it were tried too, and led to this state.", "Parallel spins gain 225 meV per Cu on leaving the crystal's symmetry, under which the electrons share a degenerate level's orbitals equally. That comes from filling some of those orbitals rather than others, together with the distortion, and mostly from the filling if the atoms hardly move."]}}